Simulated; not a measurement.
{"formula": "Ce6CrSi2S14", "space_group": "P1", "property": "effective masses", "method": {"name": "r²SCAN without spin–orbit coupling or phonons, as the bare bands' conductivity masses, averaged over each edge's carriers at 300 K", "program": "The DFT code and BoltzTraP2 26.3.1"}, "notes": ["A carrier's mass is the harmonic mean over directions.", "The distance to the next band is the least at one k-point, among the states within 0.1 eV of the edge.", "A density-of-states mass is that of one band with both spins which would hold as many carriers.", "The moments are held in their order, which a real crystal may have lost at 300 K. Another order, even of nearly the same energy, can halve or double a heavy mass.", "Coordinates of k are in the reciprocal axes of the conventional cell.", "The remaining notes are on the crystal's structure and ground state.", "r²SCAN leaves the 4f electron of trivalent Ce at the Fermi level, which can make an insulator a metal. A partly filled 4f shell has several states in r²SCAN, and a calculation can end in one that is up to 0.1 eV per atom above the lowest.", "Beside the open 4f shell of trivalent Ce, Eu or Yb, the gap in r²SCAN usually opens at the 4f levels, and was 4 to 8 times too narrow in our tests on five oxides.", "r²SCAN can choose the wrong magnetic order, or give one to a crystal that really has none."], "caution": "Some of these results are doubtful; see the notes after them.", "structure": {"cell": {"a": 5.757, "b": 10.175, "c": 10.282, "alpha": 119.43, "beta": 90.31, "gamma": 90.04}, "sites": [["Ce", "1a", 0, 0, 0], ["Ce", "1a", 0.0007, 0.5222, 0.1062], ["Ce", "1a", 0.0035, 0.4084, 0.5124], ["Ce", "1a", 0.5038, 0.876, 0.2346], ["Ce", "1a", 0.5061, 0.2876, 0.7477], ["Ce", "1a", 0.5084, 0.7658, 0.6432], ["Cr", "1a", 0.2387, 0.643, 0.8723], ["Si", "1a", 0.0933, 0.9753, 0.5419], ["Si", "1a", 0.5854, 0.3122, 0.2059], ["S", "1a", 0.0071, 0.7224, 0.7185], ["S", "1a", 0.009, 0.4084, 0.793], ["S", "1a", 0.2213, 0.3098, 0.2044], ["S", "1a", 0.231, 0.7552, 0.402], ["S", "1a", 0.2315, 0.1195, 0.4653], ["S", "1a", 0.233, 0.0531, 0.7602], ["S", "1a", 0.4696, 0.5614, 0.0256], ["S", "1a", 0.4696, 0.8782, 0.9576], ["S", "1a", 0.4858, 0.4778, 0.6196], ["S", "1a", 0.7241, 0.2354, 0.9879], ["S", "1a", 0.7253, 0.1657, 0.2795], ["S", "1a", 0.7261, 0.5322, 0.3468], ["S", "1a", 0.7288, 0.9776, 0.5439], ["S", "1a", 0.9912, 0.8109, 0.1282]], "relaxed_in": "r²SCAN", "starting_structure": "a guess, made by putting other elements into another crystal's structure, and relaxing or resizing it with learned potentials"}, "values": {"electron_mass_mₑ": 14, "electron_masses_by_direction_mₑ": {"at 14° from the normal to the bc plane": 8.2, "at 11° from [11−1]": 18, "at 19° from the normal to the ac plane": 29}, "electron_density_of_states_mass_mₑ": 5.6, "effective_density_of_conduction_states_at_300_K_per_cm3": 3.3e+20, "conduction_bottom_at": "zone-boundary point k = (0.5, 0.5, −0.5)", "distance_to_the_next_conduction_band_of_its_spin_eV": 0.01, "distance_to_the_conduction_bottom_of_the_other_spin_eV": 0.31, "hole_mass_mₑ": 8.9, "hole_masses_by_direction_mₑ": {"at 25° from a": 6.5, "at 13° from b": 8.7, "at 19° from [101]": 15}, "hole_density_of_states_mass_mₑ": 3.4, "effective_density_of_valence_states_at_300_K_per_cm3": 1.6e+20, "valence_top_at": "zone-boundary point k = (0, 0.5, 0)", "distance_to_the_next_valence_band_of_its_spin_eV": 0.2, "distance_to_the_valence_top_of_the_other_spin_eV": 1.68}, "ground_state": {"method": "r²SCAN", "program": "dft", "energy_above_hull_meV_per_atom": 0, "magnetic_order": "ferromagnetic", "kind_of_order_is_decided_in_this_method": false}, "notes_on_the_results": {"notes": ["The conduction band may be cerium's 4f, which r²SCAN misplaces.", "The remaining notes are on the crystal's structure and ground state.", "The crystal's relaxation began in space group P3 with 23 atoms in the primitive cell, and didn't keep that symmetry.", "The magnetic order is undecided, since an order that lay near or below parallel spins in rougher runs has no final run on this structure."], "on_the_method": {"known_error": "We have no test on magnets or on bands as narrow as its electrons' and holes', whose masses depend strongly on the functional, and whose real carriers often hop as small polarons."}}, "run_times": {"this_property": ["r²SCAN single point with band energies, 4 runs (23 atoms, 288 k-points, spin-polarised): from 7.6 min (bands at 273 k-points) to 13 min (bands at 320 k-points) on 16 vCPUs (AMD EPYC), summing to 38 min.", "BoltzTraP2, band interpolation and Boltzmann transport (23 atoms, 27 bands, 289 irreducible k-points): 6 s on 4 vCPUs (Intel Xeon).", "Together these used 10 vCPU-hours."]}}